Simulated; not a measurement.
{"formula": "Ba3SiP3", "space_group": "Cmce", "property": "band gap", "method": {"name": "HSE06, without phonons or spin–orbit coupling", "program": "dft", "known_error": "In our tests HSE06 closed several narrow gaps, of up to 0.3 eV, and an optical one of 0.75 eV. A zero can also be false where the real crystal has a lower symmetry."}, "values": {"band_gap_eV": 0.0}, "structure": {"cell": {"a": 19.069, "b": 6.688, "c": 12.843}, "sites": [["Ba", "8f", 0, 0.1582, 0.1516], ["Ba", "16g", 0.1757, 0.1691, 0.8692], ["Si", "8d", 0.4149, 0, 0], ["P", "8f", 0, 0.1826, 0.4085], ["P", "16g", 0.1543, 0.1718, 0.6144]], "relaxed_in": "r²SCAN+rVV10", "starting_structure": "a calculated one from the Alexandria database"}, "ground_state": {"method": "r²SCAN+rVV10", "program": "dft", "energy_above_hull_meV_per_atom": 118, "band_gap_eV": 0.0, "magnetic_order": "none"}, "notes_on_the_results": {"notes": ["The remaining notes are on the crystal's structure and ground state.", "Another structure of this formula, one built by analogy in space group P2_1/c, lies 93 meV per atom below the crystal.", "The ground state's Fermi level lies about 0.6 eV above a gap of about 0.9 eV, with 4 electrons between them for every 28 atoms."]}, "run_times": {"this_property": ["HSE06 single point with band energies (28 atoms, 12 k-points, bands at 11 k-points): 61 s on 32 vCPUs (Intel Xeon)."]}}